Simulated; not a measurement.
{"formula": "Rb2Te2", "space_group": "P-62m", "property": "lattice thermal conductivity", "of": {"temperature_K": 600}, "method": {"name": "the phonons' Boltzmann equation with three-phonon, four-phonon and isotope scattering, and wave-like tunnelling between branches, on forces from r²SCAN+rVV10", "program": "The DFT code, phono3py 4.13 and FourPhonon 1.3, with our own scripts for the force constants", "known_error": "In our tests near 300 K, some in PBEsol, crystals that were too anharmonic for this method or had imaginary modes came out at 0.3 to 4 times the measured value."}, "notes": ["An element's sites are numbered in the order in which the structure lists them.", "Wavevectors q are in the reciprocal axes of the conventional cell.", "The values leave out spin–orbit coupling.", "The remaining notes are on the crystal's structure and ground state.", "A real form can lie above another if it is made at high pressure or temperature. DFT can also misrank two forms, as r²SCAN puts rutile above anatase, and hcp Co above bcc.", "Without spin–orbit coupling, a narrow gap in r²SCAN+rVV10 of a compound of Sb, Te, Hg or Tl can be too wide as well as too narrow.", "With spin–orbit coupling a gap in r²SCAN+rVV10 is usually too narrow, so it needn't be nearer the real one than the gap without."], "caution": "Some of these results are doubtful; see the notes after them.", "values": {"conductivity_W_per_m_K": null}, "structure": {"cell": {"a": 9.911, "c": 6.579}, "sites": [["Rb", "3f", 0.3192, 0, 0], ["Rb", "3g", 0.6531, 0, 0.5], ["Te", "2e", 0, 0, 0.2876], ["Te", "4h", "1/3", "2/3", 0.2135]], "relaxed_in": "r²SCAN+rVV10", "starting_structure": "a calculated one from the Materials Project"}, "ground_state": {"method": "r²SCAN+rVV10", "program": "dft", "energy_above_hull_meV_per_atom": 31, "magnetic_order": "none"}, "notes_on_the_results": {"notes": ["The conductivity isn't settled, since in displacements as large as thermal motion's at 600 K the cubic forces are 49.5% of the harmonic ones, and we trust force constants of the lattice at rest only up to 30%. The fitted force constants give no imaginary phonon.", "Its phonons' widths are on average 26.6% of their frequencies, counting none as over 100%, where we trust this perturbation theory only up to 8%. Without four-phonon scattering, whose calculated rates are unsure once they are so high, the mean width would be 13.8%. The solution itself came to 0.22 W/(m K), as a mean over directions. That and the figures below may be far off, and count as no values. In our tests, crystals that were too anharmonic mostly came out at 0.4 to 0.9 times their measured conductivities, but CuI at 4 times. The force constants were fitted to the forces in 90 randomly displaced supercells, with Born charges found by perturbation theory with r²SCAN.", "By direction, the solution came to 0.22 W/(m K) in the plane of a and b, and 0.22 along c.", "The heat capacity is 0.89 MJ/(m³ K). In displacements as large as classical thermal motion's, the cubic forces are 50% of the harmonic ones. The strongest bonds set that figure, which says little of a loosely held atom. Over all the modes, most of which carry little heat, the phonons' widths are on average 26.6% of their frequencies, and would be 13.8% without four-phonon scattering. Four-phonon collisions make 35% of the scattering of those that carry the heat.", "Half of the heat is carried by phonons below 17 cm⁻¹, and nine tenths below 56, in a spectrum that reaches 183 and whose widest gap runs from 112 to 163. Half is carried by free paths of over 5.7 nm, in modes that hold 0.81% of the heat capacity. Half is carried by phonons that are faster than 1.2 km/s, and half by those that live longer than 3.3 ps. These medians follow whichever modes still carry the heat, so more scattering can raise them.", "By frequency, in steps of 10 cm⁻¹ from zero, the shares of the heat are 22, 32, 19, 9, 5, 4, 2 and 2%, with 5% above 80. By branch, counted from the lowest at each wavevector, the first 6 carry 31, 15, 20, 2, 6 and 3%, and the other 30 together 23%.", "These are the 8 modes with the largest shares of the heat on this mesh of 637 wavevectors, each with its number of equivalent wavevectors, its frequency, speed and lifetime, and their joint share: branch 3 at q = (1/7, 0, 0), ×6, 14 cm⁻¹, 2.4 km/s, 14 ps, 9.4%; branch 1 at q = (1/7, 0, 0), ×6, 6 cm⁻¹, 1.2 km/s, 58 ps, 9.2%; branch 1 at q = (1/7, 0, 1/13), ×12, 8 cm⁻¹, 1.3 km/s, 13 ps, 3.9%; branch 3 at q = (1/7, 0, 1/13), ×12, 17 cm⁻¹, 2.4 km/s, 3.4 ps, 3.6%; branch 2 at q = (1/7, 0, 1/13), ×12, 9 cm⁻¹, 1.4 km/s, 7.4 ps, 2.5%; branch 2 at q = (1/7, 0, 0), ×6, 8 cm⁻¹, 1.4 km/s, 9.6 ps, 2.2%; branch 3 at q = (1/7, 1/7, 0), ×6, 24 cm⁻¹, 2.4 km/s, 4.0 ps, 1.9%; branch 1 at q = (1/7, 1/7, 0), ×6, 11 cm⁻¹, 1.0 km/s, 22 ps, 1.8%. The modes nearest Γ also stand for the longer waves that the mesh misses, so their shares, and those of the lowest frequencies, depend on the mesh. The four-phonon rates are sampled at random, so the lifetime and share of a mode that is scattered mostly that way can be far off.", "It would be 41% higher without four-phonon scattering, the same with one isotope of each element, and the same by relaxation times, which treat every collision as resisting the flow. Tunnelling between modes gives 45% of it, or 0.10 W/(m K), which is left out of the shares of the heat above. Our own correction for the longest sound waves, which phono3py's mesh samples poorly, gives 8% of the conductivity. In grains of 100 nm, whose walls scatter every phonon, it is 0.21 W/(m K), or 95% as much. That includes 0.10 W/(m K) of tunnelling, which was calculated again with the walls' scattering added to the modes' widths. Of the heat in those grains, tunnelling aside, half is carried below 22 cm⁻¹ and nine tenths below 60, and the lowest three branches carry 62%. With tunnelling, the conductivity within such a grain is 0.20 W/(m K) along a, 0.20 along b and 0.21 along c. Tunnelling isn't calculated again for the mean values without four-phonon scattering and with one isotope of each element, but is held at 0.10 W/(m K).", "By the fitted force constants, the lowest optical mode at Γ is 26 cm⁻¹, with 69% of its kinetic energy on Te (36% on Te1 and 33% on Te2) and 31% on Rb (30% on Rb1); and the lowest mode of the waves that double the cell, at M, is 19 cm⁻¹, with 68% of its kinetic energy on Te (40% on Te2 and 28% on Te1) and 32% on Rb (20% on Rb1 and 12% on Rb2). Under 40 cm⁻¹ the fit can be off by tens of cm⁻¹, and can hide a weak instability. A mode can be low because its atoms are heavy, so these shares needn't show which atom is held most loosely.", "At 600 K its phonons are strongly damped. Heat then also shifts their frequencies, which is left out, and can change the value by a third or more.", "A separate calculation of its harmonic spectrum, by frozen waves, found no imaginary mode at its own wavevectors.", "The remaining notes are on the crystal's structure and ground state.", "The crystal lies 31 meV per atom above another structure of this formula, one from the Materials Project in space group Pbam."]}, "run_times": {"this_property": ["Drawing of randomly displaced supercells: 2 s on 4 vCPUs (Intel Xeon).", "r²SCAN+rVV10 single point, 87 runs: from 12 s (36 atoms, 3 k-points) to 3.3 min (60 atoms, 2 k-points) on 4 vCPUs, summing to 78 min.", "r²SCAN+rVV10 single point, 4 runs: from 9 s (36 atoms, 3 k-points) to 17 s (60 atoms, 4 k-points) on 16 vCPUs, summing to 54 s.", "r²SCAN+rVV10 single point, 3 runs (60 atoms, 4 k-points): 3 s each on one H100 GPU, summing to 9 s.", "r²SCAN DFPT permittivity and Born charges with their ground state (12 atoms, 80 k-points, 175-point k-mesh for the density and further k-points of its own for the field's response): 5.7 min on 4 vCPUs (Intel Xeon 6975P-C).", "phono3py and FourPhonon, phonon Boltzmann transport with three-phonon scattering and randomly sampled four-phonon processes, after a fit of force constants to given forces (12 atoms, 637 three-phonon q-points): 1.9 min on 16 vCPUs (AMD EPYC).", "Together these used 6.4 vCPU-hours and 9 s of an H100."]}}